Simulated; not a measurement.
{"formula": "SrIn2Se4", "space_group": "Fddd", "property": "spin–orbit splittings at the band edges", "method": {"name": "r²SCAN with spin–orbit coupling", "program": "dft", "known_error": "In our tests on 11 semiconductors with no atom heavier than tellurium, r²SCAN's split-off energies were typically 5% under the measured ones (in Carrier and Wei, arXiv:cond-mat/0403409), while its gaps are usually too narrow, and its spin splittings have had only one test against measurement (Sakano et al., arXiv:1205.3005)."}, "notes": ["The bands, and so the gap, were made self-consistent with spin–orbit coupling, with no atom moved.", "The crystal has an inversion, which with time reversal keeps every level twofold, so no band's spins are split.", "The remaining notes are on the crystal's structure and ground state.", "The gap in r²SCAN+rVV10 is typically 20 to 30% too narrow, by our tests."], "caution": "Some of these results are doubtful; see the notes after them.", "values": {"r²SCAN_gap_without_the_coupling_eV": 2.18, "r²SCAN_gap_with_the_coupling_eV": 2.08, "valence_top_at": "Γ", "conduction_bottom_at": "Γ", "valence_spin_splitting_meV": 0, "valence_spin_splitting_coefficient_α_eV_Å": 0, "conduction_spin_splitting_meV": 0, "conduction_spin_splitting_coefficient_α_eV_Å": 0}, "structure": {"origin_choice": 2, "cell": {"a": 13.551, "b": 21.907, "c": 21.977}, "sites": [["Sr", "8a", 0.125, 0.125, 0.125], ["Sr", "8b", 0.125, 0.125, 0.625], ["Sr", "16f", 0.125, 0.3722, 0.125], ["In", "32h", 0.0883, 0.0001, 0.9458], ["In", "32h", 0.1248, 0.2506, 0.4888], ["Se", "32h", 0.0014, 0.0901, 0.4999], ["Se", "32h", 0.0012, 0.3409, 0.2498], ["Se", "32h", 0.0094, 0.0014, 0.1577], ["Se", "32h", 0.0178, 0.2514, 0.5889]], "relaxed_in": "r²SCAN+rVV10", "starting_structure": "a calculated one from the Materials Project"}, "ground_state": {"method": "r²SCAN+rVV10", "program": "dft", "energy_above_hull_meV_per_atom": 0, "magnetic_order": "none"}, "notes_on_the_results": {"notes": ["Without the coupling, the valence edge at Γ has three levels within 121 meV. With it, the second pair of levels there lies 74 meV lower than the first, and the third 265 meV lower. The closest fit to one threefold level has a split-off energy of 211 meV. That doesn't count as a value, since without the coupling another level lies only 85 meV beyond them, and may be among those pairs.", "Without the coupling, the conduction edge isn't a threefold level that lies clear of the other bands, so it gets no split-off energy."]}, "run_times": {"this_property": ["r²SCAN single point, 2 runs (56 atoms): 53 s (2×2×2 k-mesh) and 74 s (3×3×3 k-mesh) on 4 vCPUs (Intel Xeon 6975P-C).", "r²SCAN single point with band energies, 2 runs (56 atoms, 2×2×2 k-mesh): 3.6 min (bands at 14 k-points) and 6.0 min (bands at 12 k-points) on 4 vCPUs.", "r²SCAN+SOC single point with band energies (56 atoms, 2×2×2 k-mesh, with a search for the band edges over many further k-points): 2.2 min on 16 vCPUs (AMD EPYC).", "Together these used 82 vCPU-minutes."]}}